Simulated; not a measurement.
{"formula": "Ca4Mg3In2", "space_group": "P-3m1", "property": "Bader charges", "method": {"name": "r²SCAN, with Bader's analysis of the density", "program": "our DFT code", "known_error": "In our tests on over 100 crystals, our DFT code's and VASP's mean charges of an element differed by 0.01 e in the median, and by about 0.3 e at most, in perchlorates, where our DFT code's match a calculation with all the electrons."}, "notes": ["Sites are numbered by element in the order of the structure's list, and are given only where an element's atoms differ by 0.05 e or more.", "A Bader charge is not an oxidation state: in a salt it's usually smaller, and in an alloy it also counts how the atoms share the space.", "Our own script averages the atoms' charges, and gives any maximum of the density on a bond between two like atoms of a non-metal or metalloid to those atoms.", "Electrons between the atoms, as in an electride, count as an atom's unless the density has a maximum there."], "values": {"mean_charges_e": {"Ca": 1.27, "Mg": -0.12, "In": -2.36}, "charges_of_unlike_sites_e": {"Mg1": 0.22, "Mg2": -0.29}, "mean_basin_volumes_Å3": {"Ca": 17.0, "Mg": 29.1, "In": 53.8}}, "structure": {"cell": {"a": 5.41, "c": 10.366}, "sites": [["Ca", "2c", 0, 0, 0.3244], ["Ca", "2d", "1/3", "2/3", 0.124], ["Mg", "1a", 0, 0, 0], ["Mg", "2d", "1/3", "2/3", 0.5148], ["In", "2d", "1/3", "2/3", 0.8088]], "relaxed_in": "r²SCAN", "starting_structure": "a calculated one from the Alexandria database"}, "ground_state": {"method": "r²SCAN", "program": "our DFT code", "energy_above_hull_meV_per_atom": 51, "magnetic_order": "none"}, "run_times": {"this_property": ["Our DFT code, r²SCAN single point with Bader charges (9 atoms, 405 k-points): 27 s on 4 vCPUs (Intel Xeon)."]}}